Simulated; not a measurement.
{"formula": "BaLa7Mg5Nb3O24", "space_group": "Cm", "property": "relaxed structure and formation energy", "method": {"name": "r²SCAN", "program": "dft", "known_error": "On oxides and halides in our tests, it missed measured formation enthalpies by 0.07 eV per atom and volumes by 1% on average. Its competing phases and elements may have used any of our builds. Put on one zero, their energies agreed within 0.13 meV per atom in nine of ten, but about one magnetic run in fifty ended in another state."}, "notes": ["A learned potential took the relaxation's first steps, and DFT finished it. No distortion of lower symmetry was looked for, except any that an order of spins or orbitals brings, so the crystal may be unstable against one.", "The hull is built from a list of measured and predicted phases of these elements, in the same method. Most of those were relaxed by a learned potential and then loosely by DFT, which in a few left the potential's cell as it was.", "In our tests the cohesive energies of 22 transition metals missed by 0.4 eV per atom on average, and a compound carries its elements' errors in proportion.", "A label such as La1 counts that element's sites, in the structure's order.", "The relaxed crystal is itself among the listed phases, one from the Materials Project.", "In a wide-gap oxide of Ti, V, Nb, Ta, Mo or W, the gap in r²SCAN is typically 0 to 15% below the measured edge of absorption, by our tests."], "caution": "Some of these results are doubtful; see the notes after them.", "structure": {"cell": {"a": 18.785, "b": 5.628, "c": 9.786, "beta": 100.27}, "sites": [["Ba", "2a", -0.0017, 0, 0.001], ["La", "2a", 0.1327, 0, 0.3804], ["La", "2a", 0.2544, 0, 0.7349], ["La", "2a", 0.3675, 0, 0.1502], ["La", "2a", 0.4925, 0, 0.5052], ["La", "2a", 0.6233, 0, 0.8862], ["La", "2a", 0.7579, 0, 0.2618], ["La", "2a", 0.8645, 0, 0.6155], ["Mg", "2a", 0.1868, 0, 0.0661], ["Mg", "2a", 0.3121, 0, 0.4425], ["Mg", "2a", 0.4365, 0, 0.8156], ["Mg", "2a", 0.6853, 0, 0.5644], ["Mg", "2a", 0.9385, 0, 0.3187], ["Nb", "2a", 0.0626, 0, 0.6883], ["Nb", "2a", 0.5618, 0, 0.1924], ["Nb", "2a", 0.8113, 0, 0.9421], ["O", "2a", 0.1451, 0, 0.8483], ["O", "2a", 0.2294, 0, 0.2721], ["O", "2a", 0.3956, 0, 0.6105], ["O", "2a", 0.4785, 0, 0.0343], ["O", "2a", 0.6458, 0, 0.3505], ["O", "2a", 0.727, 0, 0.7822], ["O", "2a", 0.8854, 0, 0.108], ["O", "2a", 0.9785, 0, 0.532], ["O", "4b", 0.015, 0.2529, 0.2897], ["O", "4b", 0.0162, 0.2571, 0.7782], ["O", "4b", 0.1109, 0.2433, 0.5895], ["O", "4b", 0.1143, 0.2627, 0.096], ["O", "4b", 0.2594, 0.2509, 0.5398], ["O", "4b", 0.2609, 0.2537, 0.0348], ["O", "4b", 0.3597, 0.2572, 0.8425], ["O", "4b", 0.3648, 0.25, 0.3454]], "relaxed_in": "r²SCAN", "before_relaxation": {"source": "a calculated one from the Materials Project", "space_group": "Cm", "cell": {"a": 18.966, "b": 5.69, "c": 9.893, "beta": 100.15}, "sites": [["Ba", "2a", 0, 0, 0], ["La", "2a", 0.1326, 0, 0.3802], ["La", "2a", 0.2553, 0, 0.7378], ["La", "2a", 0.3672, 0, 0.1562], ["La", "2a", 0.4935, 0, 0.5074], ["La", "2a", 0.6217, 0, 0.8895], ["La", "2a", 0.7571, 0, 0.2579], ["La", "2a", 0.8632, 0, 0.613], ["Mg", "2a", 0.1883, 0, 0.0675], ["Mg", "2a", 0.3115, 0, 0.4455], ["Mg", "2a", 0.4365, 0, 0.8141], ["Mg", "2a", 0.6851, 0, 0.5659], ["Mg", "2a", 0.9379, 0, 0.3187], ["Nb", "2a", 0.0629, 0, 0.6862], ["Nb", "2a", 0.5619, 0, 0.1937], ["Nb", "2a", 0.8125, 0, 0.9426], ["O", "2a", 0.1461, 0, 0.8469], ["O", "2a", 0.2291, 0, 0.2756], ["O", "2a", 0.397, 0, 0.6087], ["O", "2a", 0.4804, 0, 0.0322], ["O", "2a", 0.6478, 0, 0.3502], ["O", "2a", 0.7247, 0, 0.7883], ["O", "2a", 0.8874, 0, 0.108], ["O", "2a", 0.977, 0, 0.532], ["O", "4b", 0.0149, 0.2527, 0.2906], ["O", "4b", 0.0172, 0.2597, 0.7775], ["O", "4b", 0.1099, 0.2433, 0.5837], ["O", "4b", 0.1161, 0.2624, 0.0964], ["O", "4b", 0.26, 0.2499, 0.5468], ["O", "4b", 0.2637, 0.2512, 0.0406], ["O", "4b", 0.3596, 0.2575, 0.8394], ["O", "4b", 0.363, 0.2517, 0.3451]]}}, "values": {"formation_energy_eV_per_atom": -3.372, "energy_above_hull_meV_per_atom": 19, "cohesive_energy_eV_per_atom": 6.51, "band_gap_eV": 3.5, "density_g_per_cm3": 6.18, "volume_Å3_per_atom": 12.73, "magnetic_order": "none", "dimensions_of_bonding": 3, "is_polar": true, "nearest_neighbours_Å": {"Nb–O": 1.94, "Mg–O": 2.02, "La–O": 2.25, "Ba–O": 2.53}, "neighbours": {"Ba": "11 O at 2.53 to 3.13 Å [1 more O at 3.36 Å]", "La1": "9 O (1 at 2.26 and 8 at 2.55 to 2.96 Å) [2 more O at 3.12 Å]", "La2 and La3": "10 O (5 at 2.38 to 2.55 and 5 at 2.87 to 3.18 Å) [2 more O at 3.25 to 3.32 Å]", "La4": "11 O (1 at 2.25 and 10 at 2.62 to 2.97 Å) [1 more O at 3.48 Å]", "La5": "9 O (5 at 2.35 to 2.51 and 4 at 2.88 to 3.06 Å) [3 more O at 3.21 to 3.30 Å]", "La6": "10 O at 2.42 to 3.06 Å [2 more O at 3.18 Å]", "La7": "9 O at 2.43 to 3.00 Å [3 more O at 3.29 to 3.34 Å]", "Mg1, Mg2, Mg4 and Mg5": "6 O at 2.02 to 2.14 Å [MgO₆ octahedron, angles 85 to 95°]", "Mg3": "6 O at 2.02 to 2.15 Å [MgO₆ octahedron, angles 81 to 96°]", "Nb1, Nb2 and Nb3": "6 O at 1.94 to 2.02 Å [NbO₆ octahedron, angles 84 to 95°]", "O1, O5, O6 and O8": "1 Nb at 1.99 to 2.02 Å, 1 Mg at 2.09 to 2.14 Å and 3 La (1 at 2.35 to 2.50 and 2 at 2.84 to 2.91 Å)", "O2": "2 Mg at 2.03 and 2.07 Å and 4 La (1 at 2.26, 2 at 2.87 and 1 at 3.04 Å)", "O3": "2 Mg at 2.02 and 2.06 Å and 3 La (1 at 2.25 and 2 at 2.88 Å)", "O4": "1 Nb at 1.99 Å, 1 Mg at 2.15 Å, 1 La at 2.55 Å and 2 Ba at 2.86 Å", "O7": "1 Nb at 1.94 Å, 1 Mg at 2.12 Å, 1 Ba at 2.53 Å and 2 La at 2.87 Å", "O9": "1 Nb at 1.98 Å, 1 Mg at 2.08 Å, 3 La (1 at 2.62, 1 at 2.65 and 1 at 3.18 Å) and 1 Ba at 3.13 Å", "O10": "1 Nb at 1.98 Å, 1 Mg at 2.11 Å, 2 La at 2.51 and 2.96 Å and 1 Ba at 2.69 Å", "O11": "1 Nb at 1.99 Å, 1 Mg at 2.05 Å and 4 La (2 at 2.55 to 2.66 and 2 at 3.13 to 3.21 Å)", "O12": "1 Nb at 1.99 Å, 1 Mg at 2.07 Å, 1 La at 2.48 Å and 1 Ba at 2.66 Å", "O13 and O16": "2 Mg at 2.02 to 2.05 Å (159° apart) and 4 La (2 at 2.38 to 2.47 and 2 at 2.96 to 3.06 Å)", "O14": "1 Nb at 1.99 Å, 1 Mg at 2.05 Å and 3 La (1 at 2.55, 1 at 2.63 and 1 at 3.06 Å)", "O15": "1 Nb at 1.99 Å, 1 Mg at 2.09 Å, 2 La at 2.52 and 2.62 Å and 1 Ba at 3.10 Å"}, "shortest_distances_of_other_pairs_Å": {"La–Mg": 3.21, "La–Nb": 3.4, "Ba–Mg": 3.44, "Ba–Nb": 3.46, "La–La": 3.68, "Mg–Nb": 3.94, "Ba–La": 3.95, "Mg–Mg": 3.97}, "lowest_mixture_of_other_formulas": [{"formula": "La3NbO7", "space_group": "Pnma", "share_of_atoms": 0.642, "formation_energy_eV_per_atom": -3.578, "structure_is_from": "the Materials Project"}, {"formula": "MgO", "space_group": "Fm-3m", "share_of_atoms": 0.233, "formation_energy_eV_per_atom": -2.973, "structure_is_from": "the Materials Project"}, {"formula": "Ba3MgNb2O9", "space_group": "P-3m1", "share_of_atoms": 0.125, "formation_energy_eV_per_atom": -3.215, "structure_is_from": "the Materials Project"}], "energy_above_that_mixture_meV_per_atom": 19}, "notes_on_the_results": {"notes": ["Through its 11 O, Ba shares faces with 2 La, 3 Mg and 3 Nb, edges with 4 La, 1 Mg and 1 Nb, and corners with 2 Ba and 7 La. Through its 9 to 11 O, each La shares faces with 0 to 2 Ba, 0 to 5 La, 2 to 4 Mg and 0 to 2 Nb, edges with 0 to 2 Ba, 0 to 4 La, 0 to 3 Mg and 0 to 3 Nb, and corners with 0 to 4 Ba, 4 to 9 La, 0 to 1 Mg and 0 to 1 Nb. Through its 6 O, each Mg shares faces with 0 to 2 Ba and 2 to 8 La, edges with 0 to 1 Ba and 0 to 3 La, and corners with 0 to 2 La, 1 to 6 Mg (Mg–O–Mg 154 to 159°) and 0 to 5 Nb. Through its 6 O, Nb1 shares faces with 3 La, edges with 1 Ba and 3 La, and corners with 1 La and 6 Mg. Through its 6 O, Nb2 shares faces with 2 Ba and 1 La, edges with 4 La, and corners with 1 La and 6 Mg. Through its 6 O, Nb3 shares faces with 1 Ba and 2 La, edges with 5 La, and corners with 6 Mg.", "The formation energy is relative to bcc Ba, double hcp La, hcp Mg, bcc Nb and O₂ molecules.", "Another structure of this formula, one from the Materials Project in space group P1, lies 5 meV per atom below the crystal. That structure has a formation energy of −3.377 eV per atom and 12.7 Å³ per atom, and is listed with 40 atoms in its primitive cell. On its own mesh of k-points, that structure's gap is 3.6 eV in r²SCAN.", "No moments survive from a start with parallel spins.", "Whether the band gap is direct is left open, since the calculated cell is nearly 4 copies of a smaller one, whose bands it folds together."]}, "run_times": {"relaxation_and_ground_state": ["The learned potential PET-MAD, first guess at the structure, which DFT may not use (40 atoms): 11 s on 4 vCPUs (AMD EPYC).", "r²SCAN single point, 2 runs (40 atoms): 28 s (16 k-points, spin-polarised) and 51 s (80 k-points) on 16 vCPUs (Intel Xeon).", "r²SCAN relaxation (40 atoms, 16 k-points, 6 steps): 29 s on 16 vCPUs (Intel Xeon).", "r²SCAN single point with band energies, 2 runs (40 atoms, 16 k-points): 13 s (bands at 5 k-points) and 97 s (bands at 63 k-points) on 16 vCPUs (Intel Xeon).", "Together these used 59 vCPU-minutes."]}}